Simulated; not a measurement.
{"formula": "KYMgCl6", "space_group": "P-31c", "property": "refractive index and optical absorption", "method": {"name": "r²SCAN+rVV10 by independent particles, moved to HSE06's gap, without excitons, local fields, phonons or spin–orbit coupling", "program": "dft", "known_error": "In our tests on 54 crystals with direct gaps over 1.2 eV, it missed the refractive index measured below the gap by 3% on average, while Abbe numbers were about a quarter too high, and absorption near the edge was often only half the measured."}, "notes": ["The onsets rest on HSE06's gap, which is too narrow in such halides, and leave out excitons, which lower a real edge and so take back part of that error. In our tests on five, that gap lay from 1.5 eV under the measured edge of absorption to 0.3 above it.", "The remaining notes are on the crystal's structure and ground state.", "The gap of a halide in r²SCAN+rVV10 is typically 25 to 35% too narrow, by our tests."], "values": {"refractive_index_at_long_wavelengths": 1.65, "electronic_permittivity": 2.72, "refractive_index_at_589_nm": 1.67, "refractive_index_at_589_nm_by_polarisation": {"across c": 1.68, "along c": 1.66}, "birefringence_at_long_wavelengths": 0.018, "birefringence_at_589_nm": 0.019, "abbe_number": 45, "onset_of_direct_absorption_at_1_per_μm_eV": 6.74, "onset_above_band_gap_eV": 0.08, "onset_of_direct_absorption_at_10_per_μm_eV": 6.84, "direct_absorption_at_589_nm_per_μm": 0, "efficiency_of_an_ideal_solar_cell_0.5_μm_thick_by_direct_absorption_percent": 0.0}, "structure": {"cell": {"a": 6.694, "c": 13.178}, "sites": [["K", "2b", 0, 0, 0], ["Y", "2c", "1/3", "2/3", 0.25], ["Mg", "2d", "2/3", "1/3", 0.25], ["Cl", "12i", 0.0147, 0.3776, 0.6392]], "relaxed_in": "r²SCAN+rVV10", "starting_structure": "a calculated one from the Alexandria database"}, "ground_state": {"method": "r²SCAN+rVV10", "program": "dft", "energy_above_hull_meV_per_atom": 19, "magnetic_order": "none"}, "notes_on_the_results": {"notes": ["Every transition is moved up by 0.93 eV, which makes the least direct gap 6.70 eV, as in HSE06. The band gap in HSE06 is 6.66 eV, and without phonons nothing is absorbed between the two.", "The transition across r²SCAN+rVV10's least direct gap, at Γ, is forbidden or nearly so: its Kane energy 2|p|²/m is under 0.01 eV. The first transition at that point whose mean Kane energy is 1 eV or more lies 0.25 eV higher.", "Up to 14 eV, the mean ε₂, smoothed by 0.1 eV, has peaks of 3.2 at 7.2 eV, 3.9 at 9.2 eV, 3.8 at 10.6 eV and 3.2 at 12.3 eV."]}, "run_times": {"this_property": ["HSE06 single point with band energies (18 atoms, 12 k-points, bands at 4 k-points): 45 s on 16 vCPUs (Intel Xeon).", "r²SCAN+rVV10 single point with independent-particle optics (18 atoms, 48 k-points, 180 bands, k·p interpolation between the k-points): 1.7 min on 4 vCPUs (Intel Xeon).", "r²SCAN+rVV10 single point with independent-particle optics (18 atoms, 48 k-points, 1 k-point for the optics, 67 empty bands): 57 s on 4 vCPUs (Intel Xeon).", "Together these used 23 vCPU-minutes."]}}